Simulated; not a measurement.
{"formula": "Mg2NiRuSb2", "space_group": "Ibam", "property": "relaxed structure and formation energy", "method": {"name": "r²SCAN", "program": "dft", "known_error": "On compounds other than oxides and halides in our tests, it missed measured formation enthalpies by 0.06 eV per atom and volumes by 1.6% on average. Its competing phases and elements may have used any of our builds. Put on one zero, their energies agreed within 0.13 meV per atom in nine of ten, but about one magnetic run in fifty ended in another state."}, "notes": ["A learned potential took the relaxation's first steps, and DFT finished it. No distortion of lower symmetry was looked for, except any that an order of spins or orbitals brings, so the crystal may be unstable against one.", "The values with spin–orbit coupling rest on a further run, with no atom moved. All the others leave it out.", "The hull is built from a list of measured and predicted phases of these elements, in the same method. Most of those were relaxed by a learned potential and then loosely by DFT, which in a few left the potential's cell as it was.", "In our tests the cohesive energies of 22 transition metals missed by 0.4 eV per atom on average, and a compound carries its elements' errors in proportion.", "The states at the Fermi level are averaged over about 0.1 eV.", "Our list of phases has no other structure of this formula, so none was compared."], "structure": {"cell": {"a": 5.932, "b": 12.446, "c": 6.138}, "sites": [["Mg", "8j", 0.2502, 0.1399, 0], ["Ni", "4a", 0, 0, 0.25], ["Ru", "4b", 0.5, 0, 0.25], ["Sb", "8j", 0.2437, 0.874, 0]], "relaxed_in": "r²SCAN", "before_relaxation": {"source": "a calculated one from the Alexandria database", "space_group": "Ibam", "cell": {"a": 6.004, "b": 12.514, "c": 6.165}, "sites": [["Mg", "8j", 0.249, 0.1398, 0], ["Ni", "4a", 0, 0, 0.25], ["Ru", "4b", 0.5, 0, 0.25], ["Sb", "8j", 0.2452, 0.8731, 0]]}}, "values": {"formation_energy_eV_per_atom": -0.349, "energy_above_hull_meV_per_atom": 53, "cohesive_energy_eV_per_atom": 3.59, "band_gap_eV": 0.0, "states_at_fermi_level_per_eV_per_atom": 0.46, "unenhanced_sommerfeld_coefficient_mJ_per_K2_per_mol_of_atoms": 1.08, "density_g_per_cm3": 6.62, "volume_Å3_per_atom": 18.88, "magnetic_order": "none", "formation_energy_with_spin_orbit_eV_per_atom": -0.346, "band_gap_with_spin_orbit_eV": 0.0, "states_at_fermi_level_with_spin_orbit_per_eV_per_atom": 0.45, "dimensions_of_bonding": 3, "is_polar": false, "nearest_neighbours_Å": {"Ni–Sb": 2.63, "Ru–Sb": 2.67, "Mg–Ru": 2.75}, "neighbours": {"Mg": "2 Ru at 2.75 Å, 2 Ni at 2.76 Å and 5 Sb at 2.91 to 3.07 Å [1 more Sb at 3.31 Å]", "Ni": "4 Sb at 2.63 Å, 4 Mg at 2.76 Å, 2 Ru at 2.97 Å and 2 Ni at 3.07 Å", "Ru": "4 Sb at 2.67 Å, 4 Mg at 2.75 Å, 2 Ni at 2.97 Å and 2 Ru at 3.07 Å", "Sb": "2 Ni at 2.63 Å, 2 Ru at 2.67 Å and 5 Mg at 2.91 to 3.07 Å [1 more Mg at 3.31 Å]"}, "lowest_mixture_of_other_formulas": [{"formula": "MgNiSb", "space_group": "F-43m", "share_of_atoms": 0.5, "formation_energy_eV_per_atom": -0.439, "structure_is_from": "the Materials Project"}, {"formula": "MgRuSb", "space_group": "P4/nmm", "share_of_atoms": 0.5, "formation_energy_eV_per_atom": -0.364, "structure_is_from": "Alexandria"}], "energy_above_that_mixture_meV_per_atom": 53}, "notes_on_the_results": {"notes": ["The formation energy is relative to hcp Mg, ferromagnetic fcc Ni, hcp Ru and rhombohedral Sb.", "No lower state came from starting with parallel or opposed spins."]}, "run_times": {"relaxation_and_ground_state": ["The learned potential PET-OMat, first guess at the structure, which DFT may not use (12 atoms): 7 s on 4 vCPUs (AMD EPYC).", "r²SCAN single point, 6 runs (12 atoms): from 11 s (48 k-points, spin-polarised) to 72 s (128 k-points, spin-polarised, light settings) on 4 vCPUs, summing to 2.9 min.", "r²SCAN single point, 5 runs: from 8 s (12 atoms, 432 k-points) to 29 s (24 atoms, 64 k-points, spin-polarised, light settings) on 16 vCPUs (AMD EPYC), summing to 80 s.", "r²SCAN relaxation (12 atoms, 200 k-points, 4 steps): 9 s on 16 vCPUs (AMD EPYC).", "r²SCAN single point with band energies (12 atoms, 200 k-points, bands at 185 k-points): 18 s on 16 vCPUs (Intel Xeon).", "r²SCAN single point with density of states (12 atoms, 75 k-points, 600-point k-mesh for the density of states): 7 s on 16 vCPUs (AMD EPYC).", "r²SCAN+SOC single point with density of states (12 atoms, 75 k-points, 600-point k-mesh for the density of states): 45 s on 16 vCPUs (Intel Xeon).", "Together these used 54 vCPU-minutes."]}}